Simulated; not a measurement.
{"formula": "La2Rh5ZnB2", "space_group": "P4/mbm", "property": "Bader charges", "method": {"name": "r²SCAN, with Bader's analysis of the density", "program": "our DFT code", "known_error": "In our tests on over 100 crystals, our DFT code's and VASP's mean charges of an element differed by 0.01 e in the median, and by about 0.3 e at most, in perchlorates, where our DFT code's match a calculation with all the electrons."}, "notes": ["Sites are numbered by element in the order of the structure's list, and are given only where an element's atoms differ by 0.05 e or more.", "A Bader charge is not an oxidation state: in a salt it's usually smaller, and in an alloy it also counts how the atoms share the space.", "Our own script averages the atoms' charges, and gives any maximum of the density on a bond between two like atoms of a non-metal or metalloid to those atoms.", "Electrons between the atoms, as in an electride, count as an atom's unless the density has a maximum there."], "values": {"mean_charges_e": {"La": 1.41, "Rh": -0.53, "Zn": 0.17, "B": -0.18}, "charges_of_unlike_sites_e": {"Rh1": -0.39, "Rh2": -0.56}, "mean_basin_volumes_Å3": {"La": 17.6, "Rh": 17.2, "Zn": 14.5, "B": 8.1}}, "structure": {"cell": {"a": 9.722, "c": 3.216}, "sites": [["La", "4g", 0.1775, 0.6775, 0], ["Rh", "2c", 0, 0.5, 0.5], ["Rh", "8j", 0.0693, 0.2254, 0.5], ["Zn", "2a", 0, 0, 0], ["B", "4g", 0.3792, 0.8792, 0]], "relaxed_in": "r²SCAN", "starting_structure": "a calculated one from the Alexandria database"}, "ground_state": {"method": "r²SCAN", "program": "our DFT code", "energy_above_hull_meV_per_atom": 96, "magnetic_order": "none"}, "run_times": {"this_property": ["Our DFT code, r²SCAN single point with Bader charges (20 atoms, 288 k-points): 28 s on 16 vCPUs (Intel Xeon)."]}}